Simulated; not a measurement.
{"formula": "Mn2PdN", "space_group": "Pmmn", "property": "relaxed structure and formation energy", "method": {"name": "r²SCAN", "program": "dft", "known_error": "On magnetic metals in our tests, it missed measured formation enthalpies by 0.08 eV per atom and volumes by 2% on average. Its competing phases and elements may have used any of our builds. Put on one zero, their energies agreed within 0.13 meV per atom in nine of ten, but about one magnetic run in fifty ended in another state."}, "notes": ["A learned potential took the relaxation's first steps, and DFT finished it. No distortion of lower symmetry was looked for, except any that an order of spins or orbitals brings, so the crystal may be unstable against one.", "The hull is built from a list of measured and predicted phases of these elements, in the same method. Most of those were relaxed by a learned potential and then loosely by DFT, which in a few left the potential's cell as it was.", "In our tests the cohesive energies of 22 transition metals missed by 0.4 eV per atom on average, and a compound carries its elements' errors in proportion.", "The states at the Fermi level are averaged over about 0.1 eV.", "A label such as Mn1 counts that element's sites, in the structure's order.", "Our list of phases has no other structure of this formula, so none was compared.", "r²SCAN can give a metal moments that are too large, or that the real one lacks, and can choose the wrong order.", "r²SCAN's large moments on Mn made several metals' volumes over 5% too large in our tests."], "values": {"formation_energy_eV_per_atom": -0.495, "energy_above_hull_meV_per_atom": 71, "cohesive_energy_eV_per_atom": 4.33, "band_gap_eV": 0.0, "states_at_fermi_level_per_eV_per_atom": 0.28, "unenhanced_sommerfeld_coefficient_mJ_per_K2_per_mol_of_atoms": 0.66, "density_g_per_cm3": 7.82, "volume_Å3_per_atom": 12.22, "magnetic_order": "antiferromagnetic", "kind_of_order_is_decided_in_this_method": true, "net_moment_μB_per_formula_unit": 0.0, "dimensions_of_bonding": 3, "is_polar": false, "nearest_neighbours_Å": {"Mn–N": 2.02, "Mn–Pd": 2.67}, "neighbours": {"Mn1": "4 N (2 at 2.02 and 2 at 2.07 Å), 1 Pd at 2.74 Å and 11 Mn at 2.85 to 2.96 Å", "Mn2": "2 N at 2.07 Å (89° apart), 5 Pd (1 at 2.67 and 4 at 2.75 Å) and 7 Mn (2 at 2.90, 4 at 2.93 and 1 at 2.96 Å)", "Pd": "6 Mn (1 at 2.67, 1 at 2.74 and 4 at 2.75 Å) and 6 Pd (4 at 2.89 and 2 at 2.90 Å) [cuboctahedron]", "N": "6 Mn (2 at 2.02 and 4 at 2.07 Å) [NMn₆ octahedron]"}, "lowest_mixture_of_other_formulas": [{"formula": "MnN", "space_group": "Fm-3m", "share_of_atoms": 0.5, "formation_energy_eV_per_atom": -0.587, "structure_is_from": "the Materials Project"}, {"formula": "MnPd", "space_group": "P4/mmm", "share_of_atoms": 0.5, "formation_energy_eV_per_atom": -0.544, "structure_is_from": "the Materials Project"}], "energy_above_that_mixture_meV_per_atom": 71}, "structure": {"origin_choice": 2, "cell": {"a": 2.898, "b": 4.033, "c": 8.363}, "sites": [["Mn", "2a", 0.25, 0.25, 0.0837], ["Mn", "2a", 0.25, 0.25, 0.7302], ["Pd", "2a", 0.25, 0.25, 0.4113], ["N", "2b", 0.25, 0.75, 0.0922]], "relaxed_in": "r²SCAN", "before_relaxation": {"source": "a calculated one from the Alexandria database", "space_group": "Pmmn", "origin_choice": 2, "cell": {"a": 2.855, "b": 3.872, "c": 8.398}, "sites": [["Mn", "2a", 0.25, 0.25, 0.0677], ["Mn", "2a", 0.25, 0.25, 0.735], ["Pd", "2a", 0.25, 0.25, 0.4087], ["N", "2b", 0.25, 0.75, 0.1008]]}}, "notes_on_the_results": {"notes": ["Through its 4 N, Mn1 shares edges with 5 Mn, and corners with 10 Mn (Mn–N–Mn 89 to 180°). Through its 2 N, Mn2 shares an edge with 1 Mn, and corners with 8 Mn (Mn–N–Mn 89 to 180°). That count leaves out Pd.", "The formation energy is relative to antiferromagnetic δ-Mn (lower in r²SCAN than its usual form), fcc Pd (ferromagnetic in r²SCAN, unlike the real metal; the moments lower that metal by about 10 meV per Pd atom) and N₂ molecules.", "In its magnetic order, a distortion strains the crystal by up to 1.8% and shifts atoms by up to 0.03 Å, which is averaged out in the structure that is given. Before that averaging, Mn2 has 2 N at 2.02 and 2.13 Å; Mn1 has 4 N (2 at 2.02, 1 at 2.04 and 1 at 2.09 Å).", "Its electrons could fill whole bands, but these overlap the next by at least 0.74 eV."]}, "run_times": {"relaxation_and_ground_state": ["The learned potential PET-OMat, first guess at the structure, which DFT may not use (8 atoms): 5 s on 4 vCPUs (AMD EPYC).", "r²SCAN single point, 26 runs (8 atoms, spin-polarised): from 9 s (100 k-points) to 37 s (324 k-points, light settings) on 4 vCPUs (Intel Xeon), summing to 9.7 min.", "r²SCAN single point, 30 runs (spin-polarised): from 8 s (16 atoms, 168 k-points, light settings) to 62 s (16 atoms, 420 k-points) on 16 vCPUs, summing to 8.6 min.", "r²SCAN relaxation, 9 runs (spin-polarised): from 16 s (8 atoms, 420 k-points, 7 steps) to 82 s (16 atoms, 210 k-points, 13 steps) on 16 vCPUs (Intel Xeon), summing to 5.7 min.", "r²SCAN single point with band energies (16 atoms, 420 k-points, bands at 324 k-points, spin-polarised): 2.7 min on 16 vCPUs (Intel Xeon).", "Together these used 5.2 vCPU-hours."]}}